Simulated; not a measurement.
{"formula": "C8H24FeN2Se10Sn4", "space_group": "I-4", "property": "band gap", "method": {"name": "HSE06, without phonons or spin–orbit coupling, but for the values that name the coupling", "program": "dft", "known_error": "In our tests on 44 magnetic insulators of 3d metals, HSE06 missed the measured gap, mostly an edge of absorption, by 0.7 eV on average, and was usually too wide."}, "notes": ["HSE06 can open a false gap in a magnetic chalcogenide, pnictide or intermetallic compound of V, Cr, Fe, Co or Ni that is really a metal, or make a real gap far too wide: in one of our tests three times the measured one.", "That is with the moments along c, and is only an estimate, since a magnet's band edges may be other states in the two methods.", "The remaining notes are on the crystal's structure and ground state.", "r²SCAN+rVV10 can choose the wrong magnetic order, or give one to a crystal that really has none."], "caution": "The crystal's structure or ground state is in some doubt; see the notes after the results.", "structure": {"cell": {"a": 9.816, "c": 15.344}, "sites": [["N", "2a", 0, 0, 0], ["N", "2c", 0, 0.5, 0.25], ["H", "8g", 0.0226, 0.15, 0.0963], ["H", "8g", 0.0557, 0.3624, 0.1519], ["H", "8g", 0.0527, 0.7066, 0.2354], ["H", "8g", 0.0649, 0.1384, 0.9029], ["H", "8g", 0.0944, 0.378, 0.3454], ["H", "8g", 0.1021, 0.8118, 0.0143], ["Fe", "2b", 0, 0, 0.5], ["Sn", "8g", 0.0793, 0.3097, 0.6563], ["C", "8g", 0.0324, 0.6194, 0.1934], ["C", "8g", 0.0593, 0.8906, 0.0562], ["Se", "4f", 0, 0.5, 0.5538], ["Se", "8g", 0.1153, 0.7811, 0.7489], ["Se", "8g", 0.118, 0.8165, 0.4266]], "relaxed_in": "r²SCAN+rVV10", "starting_structure": "a measured one from the Crystallography Open Database"}, "values": {"band_gap_eV": 2.03, "gap_type": "direct", "valence_top_at": "Γ", "conduction_bottom_at": "Γ", "least_direct_gap_eV": 2.03, "band_gap_with_spin_orbit_eV": 2.03}, "ground_state": {"method": "r²SCAN+rVV10", "program": "dft", "energy_above_hull_meV_per_atom": 79, "band_gap_eV": 0.66, "band_gap_with_spin_orbit_eV": 0.66, "magnetic_order": "ferromagnetic", "kind_of_order_is_decided_in_this_method": false}, "notes_on_the_results": {"notes": ["Both edges belong to the majority spin.", "Spin–orbit coupling doesn't change the gap in r²SCAN+rVV10 on this structure, and so is taken not to change HSE06's.", "The remaining notes are on the crystal's structure and ground state.", "The magnetic order is undecided, since the lowest states are too close to rank with confidence. The spins lie 9.8 Å or more apart and hardly couple, so they would be paramagnetic at all but the lowest temperatures."]}, "run_times": {"this_property": ["HSE06 single point with band energies (49 atoms, 16 k-points, bands at 2 k-points, spin-polarised): 1.9 min on 32 vCPUs (Intel Xeon)."]}}